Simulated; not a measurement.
{"formula": "CeHg", "space_group": "Pm-3m", "property": "magnetic moments under pressure", "method": {"name": "r²SCAN, from cells of slightly less and more volume with the shape and atoms relaxed, at 0 K", "program": "dft", "known_error": "In our tests of r²SCAN on three strongly magnetic metals, the net moment's fall with pressure was within 12% of the measured one in two of them, but three times too small in YFe₂, and in 29 crystals whose d ln m/d ln V was 1 or more, another meta-GGA found no magnetic order in half, and typically differed by a factor of two in the rest."}, "notes": ["The values leave out spin–orbit coupling.", "The remaining notes are on the crystal's structure and ground state.", "A real form can lie above another if it is made at high pressure or temperature. DFT can also misrank two forms, as r²SCAN puts rutile above anatase, and hcp Co above bcc.", "r²SCAN leaves the 4f electron of trivalent Ce at the Fermi level, which can make an insulator a metal. A partly filled 4f shell has several states in r²SCAN, and a calculation can end in one that is up to 0.1 eV per atom above the lowest.", "r²SCAN can give a metal moments that are too large, or that the real one lacks, and can choose the wrong order."], "caution": "Some of these results are doubtful; see the notes after them.", "structure": {"cell": {"a": 3.855}, "sites": [["Ce", "1a", 0, 0, 0], ["Hg", "1b", 0.5, 0.5, 0.5]], "relaxed_in": "r²SCAN", "starting_structure": "a measured one from the Crystallography Open Database"}, "values": {"log_moment_slope_with_log_volume": null, "hydrostatic_bulk_modulus_GPa": null}, "ground_state": {"method": "r²SCAN", "program": "dft", "energy_above_hull_meV_per_atom": 69, "magnetic_order": "antiferromagnetic", "kind_of_order_is_decided_in_this_method": false}, "notes_on_the_results": {"notes": ["Under pressure the cell's shape doesn't follow smoothly, so the numbers that follow may be far off, and don't count as results. With 2% less and more volume (steps of 0.02 in ln V), and the shape and atoms relaxed, in the same magnetic order, the pressure changes by +1.05 and −0.78 GPa, which is a bulk modulus of 45.7 GPa. The integral of the spin density's size, which is 0.74 μB per atom, changes by −0.91% when squeezed and by −1.15% when stretched. Those make no single slope, as where the spin state changes. The squeezed side alone gives a d ln m/d ln V of 0.45 and the stretched side −0.58, and neither counts as a result.", "Its elastic constants didn't settle whether the structure is mechanically stable, and these results are for it with its symmetry kept.", "The remaining notes are on the crystal's structure and ground state.", "The crystal lies 69 meV per atom above another structure of this formula, one from the Materials Project in space group Pm-3m, which starts out like this one and relaxes to a lower minimum.", "The magnetic order is undecided, since the states that were compared may fill their orbitals differently.", "An earlier run with moments ended about 68 meV per atom below the ground state that is given, in a state of the electrons that the final runs didn't find again. So the crystal's energy is probably too high by about that, and the differences between its magnetic orders are in doubt.", "In its magnetic order, a distortion strains the crystal by up to 1.0%, which is averaged out in the structure that is given."]}, "run_times": {"this_property": ["r²SCAN relaxation in a fixed cell, 7 runs (4 atoms, 1,728 k-points, spin-polarised, 1 step): 39 to 52 s each on 16 vCPUs (AMD EPYC), summing to 5.4 min."]}}